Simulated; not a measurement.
{"formula": "BaCaZn10", "space_group": "Pmmm", "property": "optical response and colour of a metal", "method": {"name": "r²SCAN", "program": "dft", "known_error": "In our tests on 21 metals, its reflectance near 633 nm missed the measured one by 4 percentage points in the median, but by 19 to 28 in copper, TiN and AuAl₂, and in an earlier test by 38 in VN."}, "notes": ["The spectrum is that of independent particles, without local fields or spin–orbit coupling. The free electrons' damping isn't calculated, but taken as 0.1 eV. The transitions between bands are smeared by 0.1 eV, and their lifetimes, which would smooth peaks and dips, are left out.", "A reflectance is a flat surface's at normal incidence, and the colour is that of its mirror reflection in daylight. They and ε are means over polarisations. The film is free-standing and has that mean ε, and the sunlight is AM1.5G. The sphere is far smaller than the wavelength, and a value for a range is a mean over photon energy.", "The lowest plasmon is taken as the first energy at which ε₁ rises through zero with an ε₂ under 2, or under 5 if that zero is sharp. The strongest peak of energy loss can lie far higher. Over 8 eV ε₁ often grazes zero, so the plasmon can be many eV wide, and another zero could have counted. Its energy hasn't been tested against measurement."], "values": {"unscreened_plasma_energy_of_free_electrons_eV": 5.04, "least_unscreened_plasma_energy_over_polarisations_eV": 3.94, "polarisation_of_plasmon_and_onset": "along a", "lowest_plasmon_eV": 11.17, "interband_onset_eV": null, "reflectance_percent": {"450 nm": 68, "550 nm": 67, "633 nm": 63, "650 nm": 64}, "permittivity_at_633_nm": {"ε1": -6.8, "ε2": 27}, "interband_ε2": {"0.5 eV": 100, "0.75 eV": 39, "1 eV": 29, "1.25 eV": 26, "1.5 eV": 29, "2 eV": 26, "3 eV": 12, "5 eV": 4.2}, "plasmonic_quality_−ε1/ε2_at_633_nm": 0.26, "colour_CIELAB": {"L*": 85, "a*": -2, "b*": -1, "C*": 3}, "sunlight_absorbed_by_an_opaque_piece_percent": 31, "daylight_through_a_10_nm_film_percent": 16, "width_of_hyperbolic_range_eV": 0.0, "absorption_of_a_small_sphere_in_water_um2_per_um3": {"400 to 700 nm": 12, "700 to 1350 nm": 4.6}, "mean_interband_ε2_from_800_to_2500_nm": 37}, "structure": {"cell": {"a": 4.204, "b": 5.49, "c": 9.55}, "sites": [["Ba", "1a", 0, 0, 0], ["Ca", "1g", 0, 0.5, 0.5], ["Zn", "1d", 0.5, 0, 0.5], ["Zn", "1f", 0.5, 0.5, 0], ["Zn", "2q", 0, 0, 0.3439], ["Zn", "2r", 0, 0.5, 0.1814], ["Zn", "4v", 0.5, 0.2588, 0.2634]], "relaxed_in": "r²SCAN", "starting_structure": "a calculated one from the Alexandria database"}, "ground_state": {"method": "r²SCAN", "program": "dft", "energy_above_hull_meV_per_atom": 47, "magnetic_order": "none"}, "notes_on_the_results": {"notes": ["The free electrons' plasma energy is 5.04 eV (6.3 along a, 4.6 along b and 3.9 along c). The plasmon is given for light polarised along a, where the crystal conducts best. With the transitions between bands, the lowest plasmon lies at 11.17 eV, where that polarisation's ε₁ rises through zero and ε₂, with the free electrons' part, is 0.64.", "For light polarised along a, the ε₂ of the transitions between bands is already over 1 at 0.3 eV, the lowest energy that is looked at, so no onset is given. A clear window, in which it stays under 1 just above the plasmon, is looked for only where the plasmon lies under 5 eV.", "At 633 nm, depending on the polarisation, it reflects 66% along a, 61% along b and 63% along c, a contrast of 5 points.", "The absorption of a small sphere of it in water has no strong, clear peak between 0.5 and 5 eV, but rises to 118 μm² per μm³ by 5 eV. The sphere's plasmon needs ε₁ near −3.5 and a small ε₂."]}, "run_times": {"this_property": ["r²SCAN single point with independent-particle optics (12 atoms, 280 k-points, 140-point k-mesh for the optics, 147 bands, k·p interpolation between the k-points): 2.1 min on 4 vCPUs (AMD EPYC)."]}}